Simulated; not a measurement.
{"formula": "Ge3As2Te6", "space_group": "R-3m", "property": "pair of antisites", "of": {"defect": "two of As, Ge and Te on each other's sites", "charge": 0}, "method": {"name": "r²SCAN+rVV10 supercell, relaxed in a fixed cell", "program": "dft", "known_error": "It wasn't checked against measurement; in our tests larger cells changed it by up to 0.52 eV, and may change it by more where the two atoms aren't neighbours or leave their sites."}, "notes": ["Only the neutral defect was calculated, though in a crystal with a gap a charged one may cost less.", "An element's sites are numbered in the order in which the structure lists them.", "The values leave out spin–orbit coupling.", "The remaining notes are on the crystal's structure and ground state.", "The ground state's two gaps alone don't show whether spin–orbit coupling has inverted the bands.", "With spin–orbit coupling a gap in r²SCAN+rVV10 is usually too narrow, unless the bands are inverted, so it needn't be nearer the real one than the gap without."], "caution": "The crystal's structure or ground state is in some doubt; see the notes after the results.", "structure": {"cell": {"a": 4.131, "c": 60.477}, "sites": [["Ge", "3a", 0, 0, 0], ["Ge", "6c", 0, 0, 0.2754], ["As", "6c", 0, 0, 0.4499], ["Te", "6c", 0, 0, 0.086], ["Te", "6c", 0, 0, 0.1914], ["Te", "6c", 0, 0, 0.362]], "relaxed_in": "r²SCAN+rVV10", "starting_structure": "a calculated one from the Materials Project"}, "values": {"energy_to_exchange_two_nearby_atoms_eV": null}, "ground_state": {"method": "r²SCAN+rVV10", "program": "dft", "energy_above_hull_meV_per_atom": 34, "magnetic_order": "none"}, "notes_on_the_results": {"notes": ["Its energy isn't settled. The crystal itself has a lower form, into which the defect lets it relax. With both atoms back on their own sites, the supercell of 77 atoms relaxes to 6 meV per atom under the crystal, or 0.44 eV in all. There As has moved furthest, by 0.24 Å, and to within 0.1 Å the space group is P1. In a supercell of 77 atoms that repeats every 10.9 Å, the calculation gave 0.04 eV for the exchange of As–Ge1 (7.44 Å). The swap is set against the supercell relaxed without it, which lies 0.44 eV under the undistorted crystal. A lone swap's energy in this crystal may be very different, so nothing here counts as a value. A learned potential (PET-OMat) gave DFT its first guess.", "The remaining notes are on the crystal's structure and ground state.", "In r²SCAN+rVV10, a gap as narrow as this crystal's is often half the real one, or less."]}, "run_times": {"this_property": ["The learned potential PET-OMat, relaxations of a supercell with an antisite pair (77 atoms, 10 defect positions): 37 s on 16 vCPUs (AMD EPYC).", "r²SCAN+rVV10 relaxation in a fixed cell, 6 runs (77 atoms, 12 k-points): from 3.1 min (6 steps) to 7.9 min (13 steps) on 16 vCPUs (AMD EPYC), summing to 37 min.", "r²SCAN+rVV10 single point, 13 runs (77 atoms): from 2.7 min (24 k-points) to 4.0 min (12 k-points, spin-polarised) on 16 vCPUs (AMD EPYC), summing to 44 min.", "r²SCAN+rVV10 single point, 2 runs (11 atoms): 16 s (84 k-points) and 27 s (168 k-points) on 4 vCPUs (AMD EPYC).", "Together these used 22 vCPU-hours.", "Its runs, timed or not, include those on the perfect crystal."]}}